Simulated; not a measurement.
{"formula": "FePtSb4", "space_group": "P2/m", "property": "magnetic ground state among collinear orders", "method": {"name": "r²SCAN", "program": "dft", "known_error": "On metals of V to Ni other than oxides and halides in our tests, it told rightly whether a magnet has a net moment or is an antiferromagnet in 82 of 96, made strong magnets' net moments 14% too large on average, and gave moments to 13 of 22 that have no magnetic order. Its competing phases and elements may have used any of our builds. Put on one zero, their energies agreed within 0.13 meV per atom in nine of ten, but about one magnetic run in fifty ended in another state."}, "notes": ["The moments are spins alone, and a site's is that within a sphere whose radius is about 0.4 of its atom's shortest bond.", "A label such as Sb2 counts that element's sites, in the structure's order.", "The values with spin–orbit coupling rest on a further run, with no atom moved and the spins started along c. All the others leave it out.", "r²SCAN puts the magnetic metals Cr, Fe and Co too low in energy beside many of their compounds, so one that has been made can seem unstable, most of all where that element is among its competing phases.", "Plain r²SCAN's moments in the antiferromagnetic metals that we tested were about right where the measured ones are large, but 1 to 2 μB too high where those are about 2 μB or less. Plain r²SCAN also gives moments, small or large, to many metals that have no magnetic order."], "caution": "Some of these results are doubtful; see the notes after them.", "values": {"magnetic_order": "antiferromagnetic", "kind_of_order_is_decided_in_this_method": true, "net_moment_μB_per_formula_unit": 0.0, "site_moments_μB": {"Fe": [1.58, -1.58], "Sb2": [0.03, -0.03]}, "with_spin_orbit": {"sizes_of_spin_moments_μB": {"Fe": 1.57}}, "without_it_on_the_same_k_points": {"sizes_of_spin_moments_μB": {"Fe": 1.57}}, "list_of_orders": [{"order": "spins opposed in none of the Fe–Fe pairs at 3.72 Å, none at 5.50 Å and all at 6.52 Å", "energy_meV_per_magnetic_atom": -15.5}, {"order": "spins opposed in none of the Fe–Fe pairs at 3.72 Å, all at 5.50 Å and none at 6.52 Å", "energy_meV_per_magnetic_atom": -10.1}, {"order": "the ground state's order (spins opposed in none of the Fe–Fe pairs at 3.72 Å, all at 5.50 Å and all at 6.52 Å)", "energy_meV_per_magnetic_atom": -8.6}, {"order": "parallel spins", "energy_meV_per_magnetic_atom": 0}, {"order": "spins opposed in all of the Fe–Fe pairs at 3.72 Å, none at 5.50 Å and all at 6.52 Å", "energy_meV_per_magnetic_atom": 22}]}, "structure": {"cell": {"a": 5.486, "b": 3.742, "c": 6.527, "beta": 89.51}, "sites": [["Fe", "1a", 0, 0, 0], ["Pt", "1h", 0.5, 0.5, 0.5], ["Sb", "2m", 0.1927, 0, 0.6466], ["Sb", "2n", 0.2889, 0.5, 0.1314]], "relaxed_in": "r²SCAN", "starting_structure": "a calculated one, made by putting other elements into a structure from the Materials Project or the Crystallography Open Database and relaxing it with the learned potential PET-OMat"}, "ground_state": {"method": "r²SCAN", "program": "dft", "energy_above_hull_meV_per_atom": 52}, "notes_on_the_results": {"notes": ["By their coarse meshes of k-points, the list's energies can be several meV off.", "Spins are parallel out to 3.74 Å, and opposed in all of the Fe–Fe pairs at 5.49 Å and in all at 6.53 Å. The spins form alternating (101) layers, 4.2 Å apart.", "This is the lowest state found from 14 collinear starts. The list's distances and energies, per Fe, are from rougher runs with fewer k-points, on the structure relaxed from parallel spins. With the two compared states relaxed and with the full k-points, this state lies 16.0 meV per Fe below parallel spins. The order that is lowest in the list ends 0.4 meV per Fe above this one. The list leaves out further states, from +9.6 up."]}}